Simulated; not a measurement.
{"reaction": "Ge(acnac)2 → Ge(acnac) + acnac", "what": "Loss of acnac from bis(4-methylamino-3-penten-2-onato)germanium as a radical, in the gas", "ligands": {"acnac": "4-methylamino-3-penten-2-onato"}, "about": "Each species is calculated as one uncharged molecule in vacuum, in its lowest form found, whatever its form in a real solid, liquid or vapour. Molecules are chosen to fill series, and some have never been made.", "series": ["Loss of acnac from M(acnac)2 as a radical, in the gas", "Loss of X from GeX2 as a radical, in the gas"], "method": {"program": "The DFT code, in Gaussian basis sets, with all electrons and scalar relativity (X2C).", "structures": "Shapes, conformers and spins were searched with the learned potential OrbMol-v2. The lowest few of each spin were then relaxed in PBE0-D3(BJ), which also gave the harmonic vibrations. That used x2c-TZVPPall on C and H, and the energies' basis on other atoms.", "energies": "Single points on those structures, each with a search for lower electronic states, in x2c-TZVPPall (quadruple zeta from K on) with added diffuse functions, and with no counterpoise correction. Open shells are unrestricted, and so is a singlet where that lowers it. Each species has the spin that is lowest in ωB97M-V, which is the main method. ωB97M(2) is a double hybrid.", "CCSD(T)": "On restricted Hartree–Fock orbitals, in x2c-TZVPPall, plus MP2's change on going to x2c-QZVPPall with added diffuse functions. Hf to Hg instead have cc-pwCVTZ-PP and cc-pwCVQZ-PP, with core potentials. The valence is correlated, with any shells just under it, and the rest is frozen. It isn't extrapolated to a complete basis.", "thermal_terms": "An ideal gas at 1 bar, of rigid rotors with PBE0-D3(BJ)'s unscaled harmonic vibrations. The entropy of modes under about 100 cm⁻¹ is damped by Grimme's formula. Only one conformer counts, so entropies and free energies of floppy molecules are rough. All the methods share these terms, and the spin–orbit shift.", "charges_and_bond_orders": "Intrinsic charges and spin populations come from the DFT code's own form of intrinsic atomic orbitals, and bond orders are Wiberg–Mayer indices in similar orbitals.", "spin_orbit_coupling": "Only degenerate radicals' first-order lowering is counted, from their PBE0 orbitals, or for a free atom from the DFT code's built-in PBE atom."}, "check_against_measurements": "This reaction counts as unchecked, as the check had too few cases like it. On 36 measured main-group bond enthalpies (nearly all to H, halogens or alkyls, and none of them to Ga or In), ωB97M-V is off by a mean of 10 kJ/mol (3.1%), and passes the marks that were set beforehand.", "check_of_the_search": "Of 139 random reactions that were searched again, with 2.5 times the effort and other random starts, 0 of 263 species and 2 of 32 saddles came out over 4 kJ/mol lower. The largest fall in a barrier was 41 kJ/mol (13%). The reaction enthalpies moved by a mean of 0.1 kJ/mol (0.04%). That leaves out 1 whose repeat hadn't ended.", "products_less_reactants": {"enthalpy_at_298_K_kJ_per_mol": {"ωB97M-V": 305.5, "PBE0-D3(BJ)": 286.6, "r²SCAN-D4": 285.8, "ωB97M(2)": 312.8, "CCSD(T)": 305.0}, "agreement": "The 5 values agree on its sign. They span 27 kJ/mol, or 9% of ωB97M-V's.", "its_parts_kJ_per_mol": {"ωB97M-V electronic energy": 315.8, "spin–orbit shift": 0.0, "PBE0-D3(BJ) zero-point energy": -11.4, "heating to 298 K": 1.1}, "PBE0-D3(BJ)_entropy_at_298_K_J_per_mol_K": 223, "ωB97M-V_Gibbs_energy_at_1_bar_kJ_per_mol": {"298 K": 239, "500 K": 193, "700 K": 148}, "D3(BJ)_dispersion's_part_of_PBE0's_value_kJ_per_mol": 24.2}, "the_broken_bond_in_PBE0-D3(BJ)": {"ligand": "acnac", "binds": "by 2 of its 2 possible donor atoms", "distances_Å": {"Ge–N": 2.217, "Ge–O": 1.931}, "sum_of_those_bonds'_orders": 0.98, "ligand's_intrinsic_charge_e": -0.35, "ligand's_Bader_charge_e": -0.66, "electronic_energy_to_part_the_unrelaxed_fragments_kJ_per_mol": 383, "their_relaxation_afterwards_kJ_per_mol": {"the rest": -23, "the ligand": -64}}, "ceilings_on_the_rate": {"method": "A rough ceiling, as no path was searched: the equilibrium constant, times the rate at which the two products would rejoin if every collision of hard spheres 5 Å across did so, and at most kT/h. A barrier to rejoining, a change of spin or the need to line up makes the real rate lower, perhaps by powers of ten. It's the forward rate alone, in the high-pressure limit, so a small molecule at a reactor's pressure can be far slower, and a surface far faster. The rates aren't checked against measurements, and an error of 10 kJ/mol changes one 8-fold at 300 °C. The methods share their entropies, whose error can be tenfold too, and isn't in the spread.", "200 °C": {"log10_of_the_rate_per_s": {"ωB97M-V": -12.3, "PBE0-D3(BJ)": -10.2, "r²SCAN-D4": -10.1, "ωB97M(2)": -13.1, "CCSD(T)": -12.3}, "spread_across_methods_in_powers_of_ten": 3.0, "in_ωB97M-V": {"set_by": "the products' parting", "ΔH_kJ_per_mol": 304, "log10_of_the_prefactor_of_exp(−ΔH/RT)_per_s": 21.2}}, "300 °C": {"log10_of_the_rate_per_s": {"ωB97M-V": -6.5, "PBE0-D3(BJ)": -4.7, "r²SCAN-D4": -4.7, "ωB97M(2)": -7.1, "CCSD(T)": -6.4}, "spread_across_methods_in_powers_of_ten": 2.5, "in_ωB97M-V": {"set_by": "the products' parting", "ΔH_kJ_per_mol": 303, "log10_of_the_prefactor_of_exp(−ΔH/RT)_per_s": 21.1}}, "400 °C": {"log10_of_the_rate_per_s": {"ωB97M-V": -2.4, "PBE0-D3(BJ)": -0.9, "r²SCAN-D4": -0.8, "ωB97M(2)": -2.9, "CCSD(T)": -2.3}, "spread_across_methods_in_powers_of_ten": 2.1, "in_ωB97M-V": {"set_by": "the products' parting", "ΔH_kJ_per_mol": 301, "log10_of_the_prefactor_of_exp(−ΔH/RT)_per_s": 21.0}}}, "species": [{"species": "Ge(acnac)2", "name": "bis(4-methylamino-3-penten-2-onato)germanium", "formula": "C12H20GeN2O2", "spin": "singlet", "spins_tried": ["singlet", "triplet"], "starts_relaxed": {"by the learned potential": 38, "by DFT, until clearly higher": 3}, "in_PBE0-D3(BJ)": {"bonds_to_the_centre": [{"ligand": "acnac", "count": 2, "binds": "by 2 of its 2 possible donor atoms", "distances_Å": {"Ge–N": 2.217, "Ge–O": 1.931}, "sum_of_those_bonds'_orders": 0.98, "ligand's_intrinsic_charge_e": -0.35}], "angles_degrees": {"N–Ge–N": [157], "N–Ge–O": [81, 84], "O–Ge–O": [95]}, "centre's_charge_e": {"intrinsic": 0.7, "Bader": 1.32}, "dipole_moment_D": 1.69, "highest_filled_level_eV": -5.74, "orbital_gap_eV": 5.01, "zero_point_energy_kJ_per_mol": 803.6, "entropy_at_298_K_J_per_mol_K": 612, "strongest_harmonic_infrared_bands_[cm⁻¹,km/mol]": [[1454, 206], [1588, 918], [1678, 315], [1687, 264], [3008, 150]], "atoms_Å": "Ge 0.000 0.000 0.000; C 2.654 -1.534 3.336; C 1.989 -0.633 2.338; N 1.432 -1.115 1.273; C 1.446 -2.532 1.022; C 2.011 0.766 2.601; C 1.580 1.739 1.737; C 1.783 3.186 2.061; O 0.997 1.541 0.601; H 3.475 -2.086 2.871; H 1.945 -2.276 3.711; H 3.051 -0.971 4.179; H 0.974 -2.718 0.055; H 2.461 -2.941 0.986; H 0.885 -3.093 1.778; H 2.479 1.091 3.519; H 0.810 3.682 2.100; H 2.357 3.659 1.261; H 2.300 3.329 3.008; C -2.757 3.594 -0.084; C -2.074 2.325 0.334; N -1.456 1.585 -0.530; C -1.418 1.964 -1.918; C -2.150 1.963 1.709; C -1.708 0.779 2.240; C -1.967 0.447 3.675; O -1.068 -0.146 1.603; H -3.539 3.387 -0.819; H -2.044 4.270 -0.562; H -3.207 4.103 0.766; H -0.899 1.183 -2.477; H -2.419 2.078 -2.348; H -0.876 2.903 -2.077; H -2.667 2.641 2.373; H -2.517 -0.495 3.735; H -1.012 0.297 4.184; H -2.531 1.226 4.185"}}, {"species": "Ge(acnac)", "name": "(4-methylamino-3-penten-2-onato)germanium", "formula": "C6H10GeNO", "spin": "doublet", "⟨S²⟩_in_ωB97M-V": 0.757, "spins_tried": ["doublet", "quartet"], "starts_relaxed": {"by the learned potential": 50, "by DFT, until clearly higher": 2}, "in_PBE0-D3(BJ)": {"bonds_to_the_centre": [{"ligand": "acnac", "count": 1, "binds": "by 2 of its 2 possible donor atoms", "distances_Å": {"Ge–N": 1.981, "Ge–O": 1.942}, "sum_of_those_bonds'_orders": 1.35, "ligand's_intrinsic_charge_e": -0.24}], "angles_degrees": {"N–Ge–O": [91]}, "centre's_charge_e": {"intrinsic": 0.24, "Bader": 0.66}, "centre's_intrinsic_spin_population": 0.86, "dipole_moment_D": 4.12, "highest_filled_level_eV": -3.57, "orbital_gap_eV": 2.2, "zero_point_energy_kJ_per_mol": 401.1, "entropy_at_298_K_J_per_mol_K": 431, "strongest_harmonic_infrared_bands_[cm⁻¹,km/mol]": [[589, 27], [1391, 54], [1419, 60], [1578, 509], [3033, 36]], "atoms_Å": "Ge 0.000 0.000 0.000; C 1.381 3.390 -2.339; C 0.976 2.545 -1.172; N 0.582 1.312 -1.365; C 0.536 0.762 -2.703; C 1.037 3.127 0.120; C 0.706 2.505 1.301; C 0.818 3.239 2.598; O 0.285 1.292 1.422; H 0.560 3.492 -3.053; H 2.218 2.939 -2.878; H 1.677 4.383 -2.011; H -0.153 1.316 -3.346; H 0.185 -0.271 -2.647; H 1.522 0.756 -3.173; H 1.375 4.151 0.179; H 1.498 2.698 3.259; H 1.174 4.259 2.466; H -0.158 3.255 3.087"}}, {"species": "acnac", "name": "the neutral radical of the 4-methylamino-3-penten-2-onato ligand", "formula": "C6H10NO", "smiles": "C[N]C(C)=CC(C)=O", "spin": "doublet", "⟨S²⟩_in_ωB97M-V": 0.788}], "run_times": ["search over shapes, conformers and spins, with the learned potential OrbMol-v2, 3 runs (18 to 37 atoms): 53 to 435 s each on 4 vCPUs (AMD EPYC, Intel Xeon).", "PBE0-D3(BJ) relaxations and vibrations, in the DFT code (37 atoms): 779 s on 16 vCPUs (AMD EPYC).", "single points in four functionals, with PBE0's charges and bond orders, in the DFT code (37 atoms): 347 s on 16 vCPUs (AMD EPYC).", "PBE0-D3(BJ) relaxations and vibrations, in the DFT code, 2 runs (18 to 19 atoms): 93 to 425 s each on 8 vCPUs (AMD EPYC).", "single points in four functionals, with PBE0's charges and bond orders, in the DFT code, 2 runs (18 to 19 atoms): 47 to 194 s each on 8 vCPUs (AMD EPYC).", "CCSD(T) in a triple-zeta basis, and MP2 in a quadruple-zeta one, in the DFT code, 2 runs (19 to 37 atoms): 54 to 104 s each on one H200.", "CCSD(T) in a triple-zeta basis, and MP2 in a quadruple-zeta one, in the DFT code, in which at least one calculation stopped for want of memory (18 atoms): 170 s on 16 vCPUs (AMD EPYC).", "CCSD(T) in a triple-zeta basis, and MP2 in a quadruple-zeta one, in the DFT code (18 atoms): 730 s on 32 vCPUs (AMD EPYC).", "PBE0-D3(BJ) single points of the two unrelaxed fragments, in the DFT code (19 atoms): 62 s on 16 vCPUs (Intel Xeon)."]}